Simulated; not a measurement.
{"formula": "Eu3Zr(PO4)4", "space_group": "Cm", "property": "orbital make-up of the electronic states", "method": {"name": "r²SCAN, with Löwdin's projections of the states", "program": "our DFT code", "known_error": "In our tests on 61 crystals, our DFT code and VASP agreed within 0.05 eV on a centre and 1 point on a share nine times in ten, but another choice of orbitals often changes a share by 10 to 60% of itself, and typically moves a centre by 0.1 eV, or by 0.3 for an early metal's d and 0.7 for a metal's p."}, "notes": ["Our DFT code projects the states on free atoms' orbitals, made orthogonal by Löwdin's method, and our own script averages over energy, so counts and shares are approximate.", "A shell's centre is the mean energy of the middle 80% of its filled states, over all its element's atoms, and its marks are the means around their 10% and 90% points. Its count includes its share of the bonds, so a formally empty shell has one too.", "What a shell has below the lowest energy that is counted, as in the 2s bands of N, O and F, is left out, so its count can be short.", "Energies are from the Fermi level, and states are counted down to −12 eV. A shell may have gaps between its marks, so its centre is a mean and needn't be a level. Weight in a distant band can pull a mark far out, and the centre too.", "Densities of states are of both spins, and are converged to about 5%, except beside narrow peaks and in dips. Those at the Fermi level are averaged over about 0.1 eV, so beside a steep edge they take in its tail.", "The rest of the states lies in shells that aren't named, such as most elements' outer s, or in no orbital, as between the atoms. Most metals' empty p shells aren't projected on, so their neighbours' counts and shares take in part of that weight.", "The d shell of Eu is wide enough to take in part of the neighbours' states, so its weight in the filled states and at the Fermi level can be too high.", "These states are calculated without spin–orbit coupling, which would split Eu 4f.", "The remaining notes are on the crystal's structure and ground state.", "r²SCAN can make the volume of a compound of divalent Eu 5% too small. It also binds trivalent Eu too weakly, by about 0.6 eV for each Eu atom beyond its usual error, in our test against measurement.", "r²SCAN can choose the wrong magnetic order in a metal."], "caution": "The crystal's structure or ground state is in some doubt; see the notes after the results.", "structure": {"cell": {"a": 9.254, "b": 6.984, "c": 9.261, "beta": 97.87}, "sites": [["Eu", "2a", 0, 0, 0], ["Eu", "2a", 0.12, 0, 0.6247], ["Eu", "2a", 0.4949, 0, 0.5021], ["Zr", "2a", 0.6232, 0, 0.1229], ["P", "2a", 0.2526, 0, 0.2431], ["P", "2a", 0.3806, 0, 0.8824], ["P", "2a", 0.7417, 0, 0.7584], ["P", "2a", 0.8629, 0, 0.3668], ["O", "2a", 0.2191, 0, 0.896], ["O", "2a", 0.2402, 0, 0.4059], ["O", "2a", 0.3879, 0, 0.7194], ["O", "2a", 0.418, 0, 0.2286], ["O", "2a", 0.6936, 0, 0.3632], ["O", "2a", 0.7323, 0, 0.9266], ["O", "2a", 0.8632, 0, 0.1986], ["O", "2a", 0.906, 0, 0.7488], ["O", "4b", 0.1664, 0.3254, 0.6817], ["O", "4b", 0.1738, 0.1791, 0.1683], ["O", "4b", 0.4382, 0.3266, 0.443], ["O", "4b", 0.4673, 0.1666, 0.9667]], "relaxed_in": "r²SCAN", "starting_structure": "a guess, made by putting other elements into another crystal's structure, and relaxing or resizing it with learned potentials"}, "values": {"filled_shells": {"Eu 5d": {"electrons_per_atom": 1.0, "centre_eV": -5.36, "lower_mark_eV": -8.3, "upper_mark_eV": -3.0}, "Eu 4f": {"electrons_per_atom": 6.4, "centre_eV": -0.83, "lower_mark_eV": -1.7, "upper_mark_eV": -0.2}, "Zr 4d": {"electrons_per_atom": 1.7, "centre_eV": -5.93, "lower_mark_eV": -8.6, "upper_mark_eV": -3.5}, "P 3p": {"electrons_per_atom": 1.0, "centre_eV": -7.12, "lower_mark_eV": -7.8, "upper_mark_eV": -5.1}, "O 2p": {"electrons_per_atom": 4.9, "centre_eV": -4.73, "lower_mark_eV": -7.9, "upper_mark_eV": -2.6}}, "states_at_the_fermi_level_per_eV_per_atom": 0.58, "mean_states_per_eV_per_atom_in_ranges_from_the_fermi_level": {"−1.5 to 0 eV": 0.5, "−0.3 to 0 eV": 0.43, "0 to 0.3 eV": 0.26, "0 to 1.5 eV": 0.053}, "shares_at_the_fermi_level_percent": {"Eu 4f": 96, "O 2p": 3, "the rest": 1}, "states_at_the_fermi_level_per_eV_per_atom_of_its_element": {"Eu 5d": 0.014, "Eu 4f": 4.45, "Zr 4d": 0.005, "P 3p": 0.003, "O 2p": 0.023}}, "ground_state": {"method": "r²SCAN", "program": "our DFT code", "energy_above_hull_meV_per_atom": 0, "magnetic_order": "ferromagnetic", "kind_of_order_is_decided_in_this_method": false}, "notes_on_the_results": {"notes": ["Within 1.5 eV of the Fermi level the density of states, per eV and atom and averaged over about 0.1 eV, is highest (1.33) at −0.60 eV. It stays above half of that from −0.72 to −0.48 eV. Within 1.5 eV of the Fermi level it is lowest (0.000) at +1.15 eV.", "The remaining notes are on the crystal's structure and ground state.", "Its Eu has a moment of about 6 μB, which marks it as trivalent, or nearly so. The real trivalent ion has no moment in its ground state, since its orbital moment, which is left out here, cancels its spin. r²SCAN also puts its one empty majority-spin 4f level at or just above the Fermi level, which closes any real gap or makes it far too narrow.", "The magnetic order is undecided, since the states that were compared may fill their orbitals differently.", "The ground state's Fermi level lies less than 0.1 eV above a gap of about 0.5 eV, with 1 electron between them for every 24 atoms, and less than 0.1 eV below a gap of about 2.1 eV, with 2 holes between them for every 24 atoms. r²SCAN puts europium's filled 4f states too high, which often closes a gap, and then makes its magnetic order unreliable. In that functional the crystal's electrons nearly fill whole bands, so the real one may well be a semiconductor."]}, "run_times": {"this_property": ["Our DFT code, r²SCAN single point with density of states (24 atoms, 196 k-points, 1,008-point k-mesh for the density of states, spin-polarised): 24 min on 16 vCPUs (Intel Xeon)."]}}